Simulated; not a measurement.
{"subject": "Diffusion of one V adatom on bare Ge(100), with buckled dimers (p(2×2))", "series": ["Adatoms on bare Ge(100), with buckled dimers (p(2×2)), in which the adatom changes", "V adatoms on bare faces of compounds and semiconductors, in which the substrate changes"], "substrate": "The cell has Ge₅₆H₁₆ and one adatom, in 11.31 × 11.31 Å at 90°, and is 25.2 Å high. The slab was cut from the bulk crystal, with 7 atomic layers and an H-capped back. The lowest 2 layers and their H are held. Its lattice constants are r²SCAN+rVV10's. The p(2×2) buckling stands in for the real face's closely related c(4×2). The clean slab was relaxed in each semilocal method, also from one random shake, after which it distorted by up to 0.13 Å in PBEsol (which lowers the cell by 0.02 eV). Each method keeps its own lowest structure, and the others' began from r²SCAN+rVV10's.", "method": {"r²SCAN+rVV10": "Plane-wave PAW in the DFT code, with a cutoff of 510 eV (the middle of a smooth one), 2 × 2 k-points shifted off Γ, Gaussian smearing of 0.01 eV extrapolated to zero, and a dipole correction. Spin is collinear, with a free moment. Each site and saddle is converged to 0.03 eV/Å on DFT's own forces, and each saddle's DFT curvature along its path is negative or nearly zero, unless a doubt says otherwise. Forces had an SCF tolerance of 1e-6 eV an atom, which is looser than the default. Each energy had the default, and the program's search for lower electronic states.", "rev-vdW-DF2": "Converged in the same way in the same cell, with a cutoff of 510 eV. r²SCAN+rVV10's points didn't give its barriers, so it had a search of its own, from those paths.", "PBEsol": "Converged in the same way in the same cell, with a cutoff of 510 eV. Its points began at r²SCAN+rVV10's, and it had no search of its own for other sites or paths.", "HSE06+D3(BJ)": "Single points on r²SCAN+rVV10's structures, at 510 eV, with the search for lower electronic states. D3 has its published weights, under which its coefficients can jump along a path, so the barriers are HSE06's without it. Only each route's highest saddle was repeated.", "search": "The learned potential PET-OMat-S v1.0.0, corrected to this case's 112 r²SCAN+rVV10 points, proposed the structures. From 19 unlike places it found 4 sites and traced 6 paths between sites. Exchange with the surface's atoms isn't covered. Every energy here is DFT's, but which sites a saddle joins, and the stability of each point in other directions, rest on that corrected potential. Further rounds let routes stop at minima beneath the surface that lie above the lowest site, but DFT converged no lower route, so the sites and routes are the earlier rounds'.", "left_out": "The energies have no zero-point or thermal part, and no spin–orbit coupling. The cell is neutral, and the surface has no defects but those named."}, "known_errors": ["Against 87 measured barriers on flat faces, mostly of metals, r²SCAN+rVV10's median error is 26% (0.08 eV), more often too high than too low, which misses our mark of 20%. Between cases that share an adatom or a substrate and differ by over 0.1 eV, it has the right order in 169 of 186 pairs, with a mean error of 47% of the mean difference. The measurements have errors too, and those of different laboratories sometimes differ severalfold. Only 9 of them aren't on metals (Ge(001), Si(001), TiO2(110), graphene), and there the median error is 31% (0.09 eV), or 26% in PBEsol.", "Against 26 measured adsorption energies of metal atoms, nearly all on metals, r²SCAN+rVV10's median error is 26% (0.53 eV; always guessing the measured median gives 15%), and it binds too strongly in 21. That misses our mark of 10%.", "A harder search from other starts, begun on another potential, was made for 19 random cases of this sort (4 slower ones, on the less symmetric faces above all, had not ended, and may do worse). It changed 1 of 18 barriers by over 0.03 eV (+0.12 eV), and 3 more had a value in only one of the searches. Rearranged structures are only met by chance, and it met one over 0.1 eV below the usual search's lowest in 4 of those cases. In one its lowest site was 0.1 eV (3%) lower.", "Thicker or wider slabs of this sort weren't tried with an adatom."], "meanings": "An adsorption energy is from the clean slab and the free atom, and is negative where the atom binds. A barrier for hopping is the highest saddle on the lowest route that was found from the adatom's lowest site to a copy of it, less that site's energy. A structure counts as rearranged, and not as a site, if an atom of the slab has left its place, or if the adatom lies over 2 Å below where it would touch the slab from above (by covalent radii).", "doubts": ["Some of these results are doubtful; see the notes after them."], "energies_eV": {"barrier for hopping, in the easiest direction": {"rev-vdW-DF2": 1.418}, "barrier for hopping, in any other direction": {"rev-vdW-DF2": 1.418}, "adsorption energy": {"r²SCAN+rVV10": -4.043, "rev-vdW-DF2": -4.511, "PBEsol": -4.921, "HSE06+D3(BJ)": -3.213}, "adsorption energy in the rearranged structure": {"r²SCAN+rVV10": -4.604}}, "not_found": ["The barrier for hopping in the easiest direction isn't given in r²SCAN+rVV10, PBEsol and HSE06, as r²SCAN+rVV10's lowest route runs below the site from which it starts, by 0.13 eV on the corrected potential, so the atom may be trapped on the way. That route's top lies 1.05, 1.55 and 0.52 eV above the site.", "The barrier for hopping in any other direction isn't given in r²SCAN+rVV10, PBEsol and HSE06, as r²SCAN+rVV10's lowest route runs below the site from which it starts, by 0.13 eV on the corrected potential, so the atom may be trapped on the way. That route's top lies 1.20, 1.59 and 0.97 eV above the site."], "agreement_between_methods": ["The adsorption energy spans 1.708 eV among these 4 methods, or 41% of their mean size.", "They agree on the sign of each energy that more than one of them gives."], "sites_and_saddles_in_r²SCAN+rVV10": {"lowest site": {"nearest_neighbours_A": "2 Ge at 2.44, 2 Ge at 2.45, 2 Ge at 2.60", "height_over_the_clean_slab's_outermost_atom_A": 0.01, "most_displaced_atom_of_the_slab": "Ge, by 0.68 Å", "adatom's_Bader_charge_e": 1.0, "adatom's_Hirshfeld_moment_muB": 1.79, "cell's_moment_muB": 1.0, "highest_filled_and_lowest_empty_level_at_the_sampled_k_points_from_the_vacuum_eV": {"r²SCAN+rVV10": [-5.04, -4.48], "HSE06+D3(BJ)": [-5.14, -4.23]}, "atoms_around_the_adatom_A": "V 0.00 0.00 0.00; Ge -0.43 -2.39 -0.20; Ge 0.43 2.40 -0.20; Ge -2.40 -0.45 -0.27; Ge 2.40 0.45 -0.27; Ge 1.33 -1.30 -1.82; Ge -1.33 1.31 -1.82; Ge 0.00 0.00 -3.36"}, "saddle of the hop in the easiest direction, whose barrier isn't given": {"energy_over_the_lowest_site_eV": 1.049, "nearest_neighbours_A": "1 Ge at 2.43, 1 Ge at 2.48, 1 Ge at 2.60", "height_over_the_clean_slab's_outermost_atom_A": 0.91, "most_displaced_atom_of_the_slab": "Ge, by 0.71 Å", "adatom's_Bader_charge_e": 0.84, "adatom's_Hirshfeld_moment_muB": 3.0, "cell's_moment_muB": 3.0, "highest_filled_and_lowest_empty_level_at_the_sampled_k_points_from_the_vacuum_eV": {"r²SCAN+rVV10": [-4.53, -4.05], "HSE06+D3(BJ)": [-4.56, -3.79]}, "adatom's_rough_share_of_the_motion_along_the_path": 0.88, "atoms_around_the_adatom_A": "V 0.00 0.00 0.00; Ge 1.20 1.79 -1.11; Ge -1.80 -1.24 -1.17; Ge 0.11 -0.10 -2.60; Ge -0.72 3.61 -0.83; Ge -3.36 0.60 -1.80"}, "saddle of the hop in another direction, whose barrier isn't given": {"energy_over_the_lowest_site_eV": 1.196, "nearest_neighbours_A": "1 Ge at 2.60, 1 Ge at 2.61, 1 Ge at 2.67, 1 Ge at 2.70, 1 Ge at 3.10", "height_over_the_clean_slab's_outermost_atom_A": -0.52, "most_displaced_atom_of_the_slab": "Ge, by 1.00 Å, with its neighbours 1 Ge at 2.48, 1 Ge at 2.52, 1 Ge at 2.74 Å", "adatom's_Bader_charge_e": 0.93, "adatom's_Hirshfeld_moment_muB": 3.0, "cell's_moment_muB": 3.0, "highest_filled_and_lowest_empty_level_at_the_sampled_k_points_from_the_vacuum_eV": {"r²SCAN+rVV10": [-4.92, -4.56], "HSE06+D3(BJ)": [-4.95, -4.37]}, "adatom's_rough_share_of_the_motion_along_the_path": 0.63, "atoms_around_the_adatom_A": "V 0.00 0.00 0.00; Ge 0.74 -2.15 -1.27; Ge 2.46 -0.83 0.26; Ge -2.30 0.77 -1.12; Ge -0.62 -0.51 -2.58; Ge -1.21 2.85 -0.22; Ge -0.30 -3.54 0.50; Ge 3.59 0.86 -1.18; Ge -3.99 -0.13 0.53; Ge 2.19 2.43 -2.46; Ge 0.79 1.00 -3.92; Ge 0.81 3.94 -1.07"}, "rearranged structure": {"energy_over_the_lowest_site_eV": -0.561, "place": "beneath the surface", "nearest_neighbours_A": "2 Ge at 2.46, 1 Ge at 2.57, 1 Ge at 2.59, 1 Ge at 2.64, 2 Ge at 2.71, 2 Ge at 2.77", "height_over_the_clean_slab's_outermost_atom_A": -2.03, "most_displaced_atom_of_the_slab": "Ge, by 1.07 Å, with its neighbours 2 Ge at 2.56, 1 V at 2.64 Å", "adatom's_Bader_charge_e": 0.94, "adatom's_Hirshfeld_moment_muB": 1.96, "cell's_moment_muB": 2.0, "atoms_around_the_adatom_A": "V 0.00 0.00 0.00; Ge 1.51 1.57 -1.14; Ge -1.57 -1.51 -1.14; Ge 0.00 0.00 -2.57; Ge 0.90 -0.90 2.26; Ge -1.07 1.07 2.16; Ge 0.05 -2.67 0.50; Ge 2.67 -0.05 0.50; Ge -2.72 0.02 0.51; Ge -0.02 2.72 0.51"}}, "in_the_other_searches": {"rev-vdW-DF2": {"lowest site": {"nearest_neighbours_A": "1 Ge at 2.37, 1 Ge at 2.39, 1 Ge at 2.47, 1 Ge at 2.48, 1 Ge at 2.52, 1 Ge at 2.53", "size_of_the_adatom's_moment_muB": 0.06}, "saddle of the easiest hop": {"nearest_neighbours_A": "1 Ge at 2.41, 1 Ge at 2.46, 1 Ge at 2.55", "size_of_the_adatom's_moment_muB": 2.86}}}, "clean_surface": {"band_edges_on_a_Γ_centred_2x2_mesh_from_the_vacuum_eV": {"r²SCAN+rVV10": [-4.95, -4.65], "HSE06+D3(BJ)": [-5.05, -4.41]}, "the_same_at_the_k_points_of_the_adatom's_runs,_which_can_miss_the_edges": {"r²SCAN+rVV10": [-5.0, -4.58], "HSE06+D3(BJ)": [-5.1, -4.34]}}, "free_atom": {"moment_muB": {"r²SCAN+rVV10": 5.0, "rev-vdW-DF2": 5.0, "PBEsol": 5.0, "HSE06+D3(BJ)": 5.0}, "has_fractional_occupations_in": ["rev-vdW-DF2", "PBEsol"], "note": "Each is that method's lowest state, while the real atom has 3 unpaired electrons (by ASE's table)."}, "notes_on_the_results": {"doubts": ["The search in rev-vdW-DF2 ended with a site or path that DFT hadn't converged and that might change a barrier.", "rev-vdW-DF2 converged on a lower saddle than the one given, which the search's last paths don't include, so it may have missed a lower route.", "On the corrected potential, an endless route that avoids the lowest site has its top above that site by only 1.20 eV in rev-vdW-DF2. So diffusion over long distances may need less than the barrier here, which includes leaving that site.", "The search met a structure in which the atom has gone beneath the surface, or displaced or reacted with its atoms, and which is 0.56 eV lower in r²SCAN+rVV10 and 0.56 eV lower in rev-vdW-DF2. So any barriers are those of a metastable adatom, and the barrier to that structure, which wasn't calculated, may be lower.", "In r²SCAN+rVV10 and rev-vdW-DF2 a path between sites that is lower than the hop leads down into a rearranged structure, on the corrected potential. It wasn't counted as a hop, so the atom may well sink or react before it hops, and no rates are given.", "At the lowest site the atom lies within the top layers, with six or more of their atoms around it, so it is no ordinary adatom.", "In r²SCAN+rVV10 the rearranged structure has partly filled or nearly touching levels, so the energy and moment there may depend on the cell and the k-mesh, and no polaron was sought.", "In r²SCAN+rVV10, rev-vdW-DF2, PBEsol and HSE06+D3(BJ) the spin differs between a site and its saddle. The barrier assumes that it changes freely, and a crossing of the two states elsewhere on the path could lie higher.", "The methods give the adatom unlike spins at its lowest site, with 1.8 μB in r²SCAN+rVV10, 0.1 μB in rev-vdW-DF2, 0.0 μB in PBEsol and 2.1 μB in HSE06+D3(BJ)."]}, "run_times": ["r²SCAN+rVV10 relaxation of a clean slab (72 atoms): 146 s on 16 vCPUs (AMD EPYC).", "search for sites and paths on the learned potential PET-OMat-S v1.0.0 (73 atoms): 486 s on 8 vCPUs (Intel Xeon).", "r²SCAN+rVV10 single points that steer the search in the DFT code, 13 runs (73 atoms): 13 to 23 s each on one H100.", "search for sites and paths on the learned potential PET-OMat-S v1.0.0, corrected to the DFT points so far, 13 runs (73 atoms): 190 to 1,564 s each on 8 vCPUs (AMD EPYC, Intel Xeon).", "r²SCAN+rVV10 points that settle a minimum, and its search for lower states, in the DFT code, 6 runs (73 atoms): 34 to 67 s each on one H100.", "r²SCAN+rVV10 points that settle a saddle, and its search for lower states, in the DFT code, 8 runs (73 atoms): 38 to 165 s each on one H100.", "r²SCAN+rVV10 single point of a clean slab, with the search for lower states, in the DFT code (72 atoms): 133 s on 16 vCPUs (AMD EPYC).", "r²SCAN+rVV10 states of a free atom in the DFT code (1 atoms): 96 s on 8 vCPUs (AMD EPYC).", "r²SCAN+rVV10 single point of a clean slab, for its band edges, in the DFT code (72 atoms): 8 s on one H100.", "r²SCAN+rVV10 single points for the adatom's vibrations in the DFT code, 3 runs (73 atoms): 26 to 38 s each on one H100.", "rev-vdW-DF2 relaxation of a clean slab, 2 runs (72 atoms): 37 to 147 s each on 16 vCPUs (AMD EPYC).", "rev-vdW-DF2 single point of a clean slab, with the search for lower states, in the DFT code (72 atoms): 95 s on 16 vCPUs (AMD EPYC).", "rev-vdW-DF2 states of a free atom in the DFT code (1 atoms): 82 s on 8 vCPUs (AMD EPYC).", "rev-vdW-DF2 points that settle a minimum, and its search for lower states, in the DFT code, 8 runs (73 atoms): 34 to 118 s each on one H100.", "rev-vdW-DF2 points that settle a saddle, and its search for lower states, in the DFT code, 30 runs (73 atoms): 33 to 187 s each on one H100.", "rev-vdW-DF2 single points that steer the search in the DFT code, 84 runs (73 atoms): 12 to 35 s each on one H100.", "search for sites and paths on the learned potential PET-OMat-S v1.0.0, corrected to the DFT points so far, 17 runs (73 atoms): 637 to 7,696 s each on 16 vCPUs (AMD EPYC, Intel Xeon).", "PBEsol relaxation of a clean slab, 2 runs (72 atoms): 24 to 127 s each on 16 vCPUs (AMD EPYC).", "PBEsol single point of a clean slab, with the search for lower states, in the DFT code (72 atoms): 81 s on 16 vCPUs (AMD EPYC).", "PBEsol states of a free atom in the DFT code (1 atoms): 27 s on 8 vCPUs (AMD EPYC).", "PBEsol points that settle a minimum, and its search for lower states, in the DFT code, 2 runs (73 atoms): 51 to 60 s each on one H100.", "PBEsol points that settle a saddle, and its search for lower states, in the DFT code, 2 runs (73 atoms): 71 to 91 s each on one H100.", "HSE06+D3(BJ) single point of a clean slab, with the search for lower states, in the DFT code (72 atoms): 41 s on one H200.", "HSE06+D3(BJ) states of a free atom in the DFT code (1 atoms): 191 s on 8 vCPUs (Intel Xeon).", "HSE06+D3(BJ) single point of a clean slab, for its band edges, in the DFT code (72 atoms): 12 s on one H200.", "HSE06+D3(BJ) single points, with the search for lower states, in the DFT code (73 atoms): 181 s on one H100."]}